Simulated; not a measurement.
{"formula": "MgPtAg", "space_group": "C2/m", "property": "relaxed structure and formation energy", "method": {"name": "r²SCAN", "program": "our DFT code", "known_error": "On alloys and other crystals with few anions or none in our tests, it missed measured formation enthalpies by 0.05 eV per atom and volumes by 1.5% on average. Its competing phases and elements may have used any of our builds. Put on one zero, their energies agreed within 0.13 meV per atom in nine of ten, but about one magnetic run in fifty ended in another state."}, "notes": ["A learned potential took the relaxation's first steps, and DFT finished it. No distortion of lower symmetry was looked for, except any that an order of spins or orbitals brings, so the crystal may be unstable against one.", "The values with spin–orbit coupling rest on a further run, with no atom moved. All the others leave it out. In our tests on six compounds, our DFT code and VASP differed by 0.01 eV per atom on average in the coupling's effect on the formation energy.", "The hull is built from a list of measured and predicted phases of these elements, in the same method. Most of those were relaxed by a learned potential and then loosely by DFT, which in a few left the potential's cell as it was.", "In our tests the cohesive energies of 22 transition metals missed by 0.4 eV per atom on average, and a compound carries its elements' errors in proportion.", "The states at the Fermi level are averaged over about 0.1 eV.", "The formation energy is relative to hcp Mg, fcc Pt and fcc Ag.", "Our list of phases has no other structure of this formula, so none was compared."], "values": {"formation_energy_eV_per_atom": -0.501, "energy_above_hull_meV_per_atom": 106, "cohesive_energy_eV_per_atom": 3.92, "band_gap_eV": 0.0, "states_at_fermi_level_per_eV_per_atom": 0.28, "unenhanced_sommerfeld_coefficient_mJ_per_K2_per_mol_of_atoms": 0.67, "density_g_per_cm3": 11.11, "volume_Å3_per_atom": 16.3, "magnetic_order": "none", "formation_energy_with_spin_orbit_eV_per_atom": -0.474, "band_gap_with_spin_orbit_eV": 0.0, "states_at_fermi_level_with_spin_orbit_per_eV_per_atom": 0.29, "dimensions_of_bonding": 3, "is_polar": false, "nearest_neighbours_Å": {"Mg–Pt": 2.69, "Ag–Ag": 2.76}, "neighbours": {"Mg": "6 Pt (2 at 2.69 and 4 at 2.77 Å), 3 Ag (1 at 2.93 and 2 at 2.95 Å) and 3 Mg (2 at 2.95 and 1 at 3.15 Å)", "Pt": "6 Mg (2 at 2.69 and 4 at 2.77 Å), 3 Ag (2 at 2.88 and 1 at 2.90 Å) and 2 Pt at 2.95 Å", "Ag": "6 Ag (2 at 2.76, 2 at 2.78 and 2 at 2.95 Å), 3 Pt (2 at 2.88 and 1 at 2.90 Å) and 3 Mg (1 at 2.93 and 2 at 2.95 Å) [cuboctahedron]"}, "lowest_mixture_of_other_formulas": [{"formula": "MgPt", "space_group": "P4/mmm", "share_of_atoms": 0.667, "formation_energy_eV_per_atom": -0.912, "structure_is_by_analogy": true}, {"formula": "Ag", "share_of_atoms": 0.333}], "energy_above_that_mixture_meV_per_atom": 106}, "structure": {"cell": {"a": 14.449, "b": 2.953, "c": 4.687, "beta": 101.93}, "sites": [["Mg", "4i", 0.0773, 0, 0.2915], ["Pt", "4i", 0.4186, 0, 0.205], ["Ag", "4i", 0.249, 0, 0.7501]], "relaxed_in": "r²SCAN", "before_relaxation": {"source": "a calculated one from the Alexandria database", "space_group": "C2/m", "cell": {"a": 14.517, "b": 2.99, "c": 4.722, "beta": 101.33}, "sites": [["Mg", "4i", 0.0786, 0, 0.2951], ["Pt", "4i", 0.4199, 0, 0.2024], ["Ag", "4i", 0.2485, 0, 0.7501]]}}, "notes_on_the_results": {"notes": ["No lower state came from starting with parallel spins."]}, "run_times": {"relaxation_and_ground_state": ["The learned potential PET-MAD, first guess at the structure, which DFT may not use (6 atoms): 11 s on 4 vCPUs (Intel Xeon).", "Our DFT code, r²SCAN single point, 5 runs (6 atoms): from 8 s (336 k-points, light settings) to 21 s (972 k-points) on 4 vCPUs, summing to 68 s.", "Our DFT code, r²SCAN relaxation (6 atoms, 392 k-points, 7 steps): 7 s on 16 vCPUs (AMD EPYC).", "Our DFT code, r²SCAN single point with band energies (6 atoms, 540 k-points, bands at 614 k-points): 11 s on 16 vCPUs (AMD EPYC).", "Our DFT code, r²SCAN single point with density of states (6 atoms, 200 k-points, 1,600-point k-mesh for the density of states): 7 s on 16 vCPUs (AMD EPYC).", "Our DFT code, r²SCAN+SOC single point with density of states (6 atoms, 200 k-points, 1,600-point k-mesh for the density of states): 21 s on 16 vCPUs (AMD EPYC).", "Together these used 18 vCPU-minutes."]}}